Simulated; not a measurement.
{"formula": "CaNiO3", "space_group": "P6_3mc", "property": "shifts of the vibrations at Γ with pressure", "method": {"name": "harmonic modes at Γ, from force constants by perturbation theory in r²SCAN+U, in cells with 2% less and more volume, with the shape and atoms relaxed", "program": "The DFT code, with our own scripts for the modes and their slopes", "known_error": "In our tests on 14 insulators without moments, half of 62 measured slopes, all under 10 cm⁻¹ per GPa, were met within 0.4, and nine in ten within 1.1."}, "notes": ["A Grüneisen parameter is −d ln ν/d ln V, and a slope is that times the frequency over the bulk modulus, both at zero pressure and 0 K.", "A line whose frequency is imaginary or zero is given no shift.", "In our tests, two codes' Grüneisen parameters differed by up to 0.15 for lines above 170 cm⁻¹, and mostly by up to 0.4 for those from 90 to 150, and none under 90 was compared. For a line near 90 cm⁻¹ that pressure softens fast, they were −5.9 and −4.4.", "Polar modes are taken at their transverse frequencies.", "A negative frequency is an imaginary one.", "The remaining notes are on the crystal's structure and ground state.", "In a compound of low-spin Fe, Co or Ni without moments, the gap in r²SCAN+U can be too wide as well as too narrow."], "caution": "Some of these results are doubtful; see the notes after them.", "structure": {"cell": {"a": 5.205, "c": 4.783}, "sites": [["Ca", "2b", "1/3", "2/3", 0], ["Ni", "2a", 0, 0, 0.1343], ["O", "6c", 0.1569, 0.8431, 0.3804]], "relaxed_in": "r²SCAN+U (U = 2.4 eV on Ni)", "starting_structure": "a calculated one from the Materials Project"}, "values": {"highest_mode_slope_cm-1_per_GPa": null, "highest_mode_gruneisen_parameter": null, "least_gruneisen_parameter_of_modes_from_50_cm-1": null, "modes": [{"frequency_cm-1": -155, "symmetry": "A2", "allowed_in": "neither Raman nor infrared", "gruneisen_parameter": null, "slope_cm-1_per_GPa": null, "kinetic_energy_and_motion": "O 100%"}, {"frequency_cm-1": 148, "symmetry": "A1", "allowed_in": "Raman and infrared", "gruneisen_parameter": null, "slope_cm-1_per_GPa": null, "kinetic_energy_and_motion": "Ca 72%, Ni 17%"}, {"frequency_cm-1": 153, "symmetry": "E1", "allowed_in": "Raman and infrared", "gruneisen_parameter": null, "slope_cm-1_per_GPa": null, "kinetic_energy_and_motion": "Ca 72%, O 16%"}, {"frequency_cm-1": 168, "symmetry": "E2", "allowed_in": "Raman", "gruneisen_parameter": null, "slope_cm-1_per_GPa": null, "kinetic_energy_and_motion": "Ca 96%"}, {"frequency_cm-1": 183, "symmetry": "B1", "allowed_in": "neither Raman nor infrared", "gruneisen_parameter": null, "slope_cm-1_per_GPa": null, "kinetic_energy_and_motion": "Ca 100%"}, {"frequency_cm-1": 250, "symmetry": "B2", "allowed_in": "neither Raman nor infrared", "gruneisen_parameter": null, "slope_cm-1_per_GPa": null, "kinetic_energy_and_motion": "O 100%"}, {"frequency_cm-1": 294, "symmetry": "E2", "allowed_in": "Raman", "gruneisen_parameter": null, "slope_cm-1_per_GPa": null, "kinetic_energy_and_motion": "Ni 57%, O 42%"}, {"frequency_cm-1": 328, "symmetry": "E2", "allowed_in": "Raman", "gruneisen_parameter": null, "slope_cm-1_per_GPa": null, "kinetic_energy_and_motion": "O 91%"}, {"frequency_cm-1": 427, "symmetry": "E1", "allowed_in": "Raman and infrared", "gruneisen_parameter": null, "slope_cm-1_per_GPa": null, "kinetic_energy_and_motion": "O 86%"}, {"frequency_cm-1": 468, "symmetry": "E1", "allowed_in": "Raman and infrared", "gruneisen_parameter": null, "slope_cm-1_per_GPa": null, "kinetic_energy_and_motion": "O 99%; stretches Ni–O"}, {"frequency_cm-1": 489, "symmetry": "E2", "allowed_in": "Raman", "gruneisen_parameter": null, "slope_cm-1_per_GPa": null, "kinetic_energy_and_motion": "O 65%, Ni 35%; stretches Ni–O"}, {"frequency_cm-1": 510, "symmetry": "A1", "allowed_in": "Raman and infrared", "gruneisen_parameter": null, "slope_cm-1_per_GPa": null, "kinetic_energy_and_motion": "O 57%, Ni 43%; stretches Ni–O"}, {"frequency_cm-1": 516, "symmetry": "B1", "allowed_in": "neither Raman nor infrared", "gruneisen_parameter": null, "slope_cm-1_per_GPa": null, "kinetic_energy_and_motion": "Ni 65%, O 34%"}, {"frequency_cm-1": 571, "symmetry": "B1", "allowed_in": "neither Raman nor infrared", "gruneisen_parameter": null, "slope_cm-1_per_GPa": null, "kinetic_energy_and_motion": "O 96%; stretches Ni–O"}, {"frequency_cm-1": 583, "symmetry": "E2", "allowed_in": "Raman", "gruneisen_parameter": null, "slope_cm-1_per_GPa": null, "kinetic_energy_and_motion": "O 99%; stretches Ni–O"}, {"frequency_cm-1": 655, "symmetry": "E1", "allowed_in": "Raman and infrared", "gruneisen_parameter": null, "slope_cm-1_per_GPa": null, "kinetic_energy_and_motion": "O 65%, Ni 35%; stretches Ni–O"}, {"frequency_cm-1": 699, "symmetry": "A1", "allowed_in": "Raman and infrared", "gruneisen_parameter": null, "slope_cm-1_per_GPa": null, "kinetic_energy_and_motion": "O 100%; stretches Ni–O"}, {"frequency_cm-1": 709, "symmetry": "B1", "allowed_in": "neither Raman nor infrared", "gruneisen_parameter": null, "slope_cm-1_per_GPa": null, "kinetic_energy_and_motion": "O 70%, Ni 30%; stretches Ni–O"}], "bulk_modulus_GPa": 86, "percent_change_of_axes_for_1_percent_of_volume": {"a": 0.38, "c": 0.23}}, "ground_state": {"method": "r²SCAN+U", "program": "dft", "energy_above_hull_meV_per_atom": 66, "magnetic_order": "none"}, "notes_on_the_results": {"notes": ["An imaginary frequency means that in r²SCAN+U the crystal would distort along that vibration. Moving the atoms along the vibration at 155i cm⁻¹ would lower the space group to P6_3.", "No shift counts as a value, since the structure is unstable as calculated.", "Its harmonic spectrum, by frozen waves, has a mode of 156i cm⁻¹ at Γ, so the crystal may distort at 0 K, and all of this is for the undistorted structure.", "The remaining notes are on the crystal's structure and ground state.", "The crystal's relaxation moved far from the starting structure.", "Another structure of this formula, one from our own calculations in space group P6_322, lies 55 meV per atom below the crystal."]}, "run_times": {"this_property": ["r²SCAN+U relaxation in a fixed cell, 5 runs (10 atoms, 392 k-points): from 12 s (2 steps) to 21 s (4 steps) on 4 vCPUs (AMD EPYC), summing to 85 s.", "r²SCAN+U DFPT Γ-point phonons with their ground state, 3 runs (10 atoms, 150 k-points): 20 to 23 s each on 16 vCPUs (AMD EPYC), summing to 63 s.", "Together these used 22 vCPU-minutes."]}}